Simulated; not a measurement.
{"formula": "NaCuPaS3", "space_group": "Cmcm", "property": "relaxed structure and formation energy", "method": {"name": "r²SCAN", "program": "dft", "known_error": "On compounds of Pa to Cm in our tests, with or without rVV10, it missed over 50 measured formation enthalpies by 0.07 to 0.08 eV per atom and 147 volumes by 2.2% on average. Its competing phases and elements may have used any of our builds. Put on one zero, their energies agreed within 0.13 meV per atom in nine of ten, but about one magnetic run in fifty ended in another state."}, "notes": ["A learned potential took the relaxation's first steps, and DFT finished it. No distortion of lower symmetry was looked for, except any that an order of spins or orbitals brings, so the crystal may be unstable against one.", "The values with spin–orbit coupling rest on a further run, with no atom moved and the spins started along c. All the others leave it out. With Pa to Cm we haven't tested the coupling's effect on the formation energy against measurement, and it can differ much between functionals and between programs.", "The hull is built from a list of measured and predicted phases of these elements, in the same method. Most of those were relaxed by a learned potential and then loosely by DFT, which in a few left the potential's cell as it was.", "In our tests the cohesive energies of 22 transition metals missed by 0.4 eV per atom on average, and a compound carries its elements' errors in proportion.", "In our tests the cohesive energies of Th to Cm missed by up to 1 eV per atom.", "A label such as S1 counts that element's sites, in the structure's order.", "The formation energy is relative to bcc Na, fcc Cu, tetragonal Pa and orthorhombic S₈.", "Our list of phases has no other structure of this formula, so none was compared.", "Few compounds of Pa have been made, so a missing competing phase is likelier than usual.", "A partly filled 5f shell has several states in r²SCAN, and a calculation can end in one that is up to 0.1 eV per atom above the lowest, with another gap and another ranking of the magnetic orders.", "The moments on protactinium are the spins alone, without the orbital moment, which opposes the spin and is usually as large or larger. The real moments on protactinium, and their order, may be quite different, or they may vanish.", "Protactinium has no stable isotope, so this crystal is radioactive.", "Its gap is called direct or indirect in the zone of the magnetic cell, which is twice as large as the crystal's primitive cell and folds its bands. r²SCAN puts the filled 5f levels of protactinium too high and the empty ones too low, so the real gap may be much wider than r²SCAN's.", "With spin–orbit coupling a gap in r²SCAN is usually too narrow, so it needn't be nearer the real one than the gap without.", "r²SCAN can choose the wrong magnetic order, or give one to a crystal that really has none."], "caution": "Some of these results are doubtful; see the notes after them.", "structure": {"cell": {"a": 3.972, "b": 12.787, "c": 10.443}, "sites": [["Na", "4c", 0, 0.2506, 0.25], ["Cu", "4c", 0, 0.527, 0.25], ["Pa", "4a", 0, 0, 0], ["S", "4c", 0, 0.9238, 0.25], ["S", "8f", 0, 0.3658, 0.5738]], "relaxed_in": "r²SCAN", "before_relaxation": {"source": "a calculated one from the Open Quantum Materials Database", "space_group": "Cmcm", "cell": {"a": 3.898, "b": 12.977, "c": 10.352}, "sites": [["Na", "4c", 0, 0.2479, 0.25], ["Cu", "4c", 0, 0.5276, 0.25], ["Pa", "4a", 0, 0, 0], ["S", "4c", 0, 0.9237, 0.25], ["S", "8f", 0, 0.3662, 0.5725]]}}, "values": {"formation_energy_eV_per_atom": -1.448, "energy_above_hull_meV_per_atom": 14, "cohesive_energy_eV_per_atom": 4.82, "band_gap_eV": 0.67, "gap_is_direct": false, "least_direct_gap_eV": 0.7, "density_g_per_cm3": 5.18, "volume_Å3_per_atom": 22.1, "magnetic_order": "antiferromagnetic", "kind_of_order_is_decided_in_this_method": true, "net_moment_μB_per_formula_unit": 0.0, "formation_energy_with_spin_orbit_eV_per_atom": -1.444, "band_gap_with_spin_orbit_eV": 0.54, "dimensions_of_bonding": 3, "is_polar": false, "nearest_neighbours_Å": {"Cu–S": 2.29, "Pa–S": 2.74, "Na–S": 2.97}, "neighbours": {"Na": "6 S (2 at 2.97 and 4 at 3.09 Å) [NaS₆ trigonal prism; 2 more S at 3.69 Å]", "Cu": "4 S (2 at 2.29 and 2 at 2.38 Å) and 4 Pa at 3.30 Å [CuS₄ tetrahedron, angles 107 to 113°]", "Pa": "6 S (4 at 2.74 and 2 at 2.79 Å) and 4 Cu at 3.30 Å [PaS₆ octahedron, angles 87 to 93°]", "S1": "2 Cu at 2.38 Å (113° apart), 2 Pa at 2.79 Å and 2 Na at 2.97 Å", "S2": "1 Cu at 2.29 Å, 2 Pa at 2.74 Å and 2 Na at 3.09 Å"}, "shortest_distances_of_other_pairs_Å": {"Na–Cu": 3.48, "Na–Na": 3.97, "Cu–Cu": 3.97, "Pa–Pa": 3.97}, "lowest_mixture_of_other_formulas": [{"formula": "NaPa2S5", "space_group": "P2_1/c", "share_of_atoms": 0.333, "formation_energy_eV_per_atom": -1.835, "structure_is_by_analogy": true}, {"formula": "Na3PaS4", "space_group": "P2/c", "share_of_atoms": 0.333, "formation_energy_eV_per_atom": -1.7, "structure_is_by_analogy": true}, {"formula": "CuPaS3", "space_group": "Cmcm", "share_of_atoms": 0.208, "formation_energy_eV_per_atom": -1.36, "structure_is_by_analogy": true}, {"formula": "Cu", "share_of_atoms": 0.125}], "energy_above_that_mixture_meV_per_atom": 14}, "notes_on_the_results": {"notes": ["Through its 6 S, Na shares faces with 2 Na, edges with 3 Cu and 2 Pa, and corners with 2 Cu and 8 Pa. Through its 4 S, Cu shares edges with 3 Na and 4 Pa, and corners with 2 Na and 2 Cu (Cu–S–Cu 113°). Through its 6 S, Pa shares edges with 2 Na, 4 Cu and 2 Pa, and corners with 8 Na and 2 Pa (Pa–S–Pa 139°).", "Against the structure on which the magnetic orders were first compared, the lowest one's relaxation strains the crystal by up to 2.9%.", "Spin–orbit coupling changes the gap by at most a third, and on average narrows the direct gaps by under a third of the least one, so the bands are taken not to be inverted by it."]}, "run_times": {"relaxation_and_ground_state": ["The learned potential PET-MAD, first guess at the structure, which DFT may not use (12 atoms): 11 s on 4 vCPUs (AMD EPYC).", "r²SCAN single point, 3 runs (12 atoms): from 20 s (144 k-points, light settings) to 28 s (144 k-points, spin-polarised, light settings) on 4 vCPUs (Intel Xeon), summing to 72 s.", "r²SCAN single point, 13 runs (spin-polarised): from 7 s (12 atoms, 144 k-points, light settings) to 3.4 min (24 atoms, 90 k-points, light settings) on 16 vCPUs, summing to 12 min.", "r²SCAN relaxation, 2 runs (spin-polarised): 37 s (12 atoms, 180 k-points, 6 steps) and 94 s (24 atoms, 40 k-points, 7 steps) on 16 vCPUs (Intel Xeon).", "r²SCAN single point with band energies, 3 runs (24 atoms, spin-polarised): from 46 s (24 k-points, bands at 17 k-points) to 3.3 min (90 k-points, bands at 112 k-points) on 16 vCPUs (Intel Xeon), summing to 5.5 min.", "r²SCAN+SOC single point with band energies, 2 runs (24 atoms, 24 k-points): 2.1 min (bands at 17 k-points) and 3.6 min (with a search for the band edges over many further k-points) on 16 vCPUs (Intel Xeon).", "Together these used 6.8 vCPU-hours."]}}